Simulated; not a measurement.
{"formula": "Rb2AuAs", "space_group": "Cmcm", "property": "band gap", "method": {"name": "HSE06, without phonons or spin–orbit coupling, but for the values that name the coupling", "program": "dft", "known_error": "In our tests on 150 semiconductors to which it gave 1 to 4 eV, HSE06 missed the measured gap by 0.3 eV on average, and was up to about 1 eV too narrow in ionic ones."}, "notes": ["The change that spin–orbit coupling makes to the gap is from HSE06 made self-consistent with it.", "In our tests on 16 gaps under 4 eV, HSE06 with the coupling was 0.2 eV narrower than measured on average, and it can be 1 eV narrower in an ionic crystal."], "structure": {"cell": {"a": 10.345, "b": 7.727, "c": 6.365}, "sites": [["Rb", "8g", 0.1708, 0.348, 0.25], ["Au", "4a", 0, 0, 0], ["As", "4c", 0, 0.7504, 0.25]], "relaxed_in": "r²SCAN+rVV10", "starting_structure": "a calculated one, made by putting other elements into a structure from the Materials Project or the Crystallography Open Database and relaxing it with the learned potential PET-OMat"}, "values": {"band_gap_eV": 1.55, "gap_type": "direct", "valence_top_at": "Γ", "conduction_bottom_at": "Γ", "least_direct_gap_eV": 1.55, "band_gap_with_spin_orbit_eV": 1.48, "least_direct_gap_with_spin_orbit_eV": 1.48}, "ground_state": {"method": "r²SCAN+rVV10", "program": "dft", "energy_above_hull_meV_per_atom": 0, "band_gap_eV": 1.2, "band_gap_with_spin_orbit_eV": 1.12, "magnetic_order": "none"}, "run_times": {"this_property": ["HSE06 single point with band energies (8 atoms, 105 k-points, bands at 4 k-points): 28 s on 16 vCPUs (Intel Xeon).", "HSE06 single point (8 atoms, 3×3×3 k-mesh): 6 s on 16 vCPUs (AMD EPYC).", "HSE06+SOC single point (8 atoms, 3×3×3 k-mesh): 49 s on 16 vCPUs (Intel Xeon).", "Together these used 22 vCPU-minutes."]}}